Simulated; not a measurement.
{"formula": "Ba3Al2Si3", "space_group": "Cmcm", "property": "Bader charges", "method": {"name": "r²SCAN, with Bader's analysis of the density", "program": "our DFT code", "known_error": "In our tests on over 100 crystals, our DFT code's and VASP's mean charges of an element differed by 0.01 e in the median, and by about 0.3 e at most, in perchlorates, where our DFT code's match a calculation with all the electrons."}, "notes": ["Sites are numbered by element in the order of the structure's list, and are given only where an element's atoms differ by 0.05 e or more.", "A Bader charge is not an oxidation state: in a salt it's usually smaller, and in an alloy it also counts how the atoms share the space.", "Our own script averages the atoms' charges, and gives any maximum of the density on a bond between two like atoms of a non-metal or metalloid to those atoms.", "Electrons between the atoms, as in an electride, count as an atom's unless the density has a maximum there."], "structure": {"cell": {"a": 4.589, "b": 12.981, "c": 15.193}, "sites": [["Ba", "4c", 0, 0.1423, 0.25], ["Ba", "8f", 0, 0.4276, 0.1034], ["Al", "8f", 0, 0.2666, 0.5959], ["Si", "4c", 0, 0.8279, 0.25], ["Si", "8f", 0, 0.1592, 0.0442]], "relaxed_in": "r²SCAN", "starting_structure": "a calculated one from the Alexandria database"}, "values": {"mean_charges_e": {"Ba": 1.15, "Al": 1.33, "Si": -2.04}, "charges_of_unlike_sites_e": {"Ba1": 1.07, "Ba2": 1.19}, "mean_basin_volumes_Å3": {"Ba": 29.8, "Al": 12.6, "Si": 37.2}}, "ground_state": {"method": "r²SCAN", "program": "our DFT code", "energy_above_hull_meV_per_atom": 54, "magnetic_order": "none"}, "run_times": {"this_property": ["Our DFT code, r²SCAN single point with Bader charges (16 atoms, 192 k-points): 15 s on 16 vCPUs (AMD EPYC)."]}}